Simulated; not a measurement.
{"formula": "PbS", "space_group": "Fm-3m", "property": "spontaneous polarisation and its reversal", "method": {"name": "the symmetry of the structure as r²SCAN+rVV10 relaxed it, within 0.03 Å", "program": "dft", "known_error": "A shallow polar well can be lost in this method, as that of SbSI, a real ferroelectric, was in our tests."}, "notes": ["The values leave out spin–orbit coupling.", "The remaining notes are on the crystal's structure and ground state.", "The ground state's two gaps alone don't show whether spin–orbit coupling has inverted the bands.", "Without spin–orbit coupling, the gap in r²SCAN+rVV10 of a compound of Pb, Bi or Po can be far wider than the real one, as it is in PbTe and Bi₂Te₃.", "With spin–orbit coupling a gap in r²SCAN+rVV10 is usually too narrow, unless the bands are inverted, so it needn't be nearer the real one than the gap without."], "values": {"spontaneous_polarisation_μC_per_cm2": 0}, "structure": {"cell": {"a": 5.941}, "sites": [["Pb", "4a", 0, 0, 0], ["S", "4b", 0.5, 0.5, 0.5]], "relaxed_in": "r²SCAN+rVV10", "starting_structure": "a calculated one from the Materials Project"}, "ground_state": {"method": "r²SCAN+rVV10", "program": "dft", "energy_above_hull_meV_per_atom": 0, "magnetic_order": "none"}, "notes_on_the_results": {"notes": ["The polar starting structure relaxes into one that isn't polar, and so has nothing to reverse.", "The remaining notes are on the crystal's structure and ground state.", "The crystal's relaxation began in space group R3m with 2 atoms in the primitive cell, and ended within 0.03 Å of the higher symmetry of space group Fm-3m."]}}